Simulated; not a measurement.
{"film": "amorphous In–Ga–Zn oxide (In:Ga:Zn = 3:1:2)", "defect": "one added H", "method": "Plane-wave PAW DFT in VASP 6.6.1, with the potentials In_d, Ga_d_GW, Zn, O and H, at 450 eV, in a periodic amorphous cell of about 72 metal atoms, made self-consistent at the one k-point (¼, ¼, ¼). Each run begins with a rough one in PBEsol, which in a charged cell gives a BRMIX warning, as it starts from neutral atoms. Every run is a single point at a structure that r²SCAN relaxed in our DFT code, in a cell that a learned potential had quenched. A defect's structure is a minimum from a search about one site. It needn't be the lowest there, nor its charge the stable one. The cell has one defect for about 100 O, and a uniform background cancels any charge. Its O are matched to the perfect film's by the least movement, which also names any vacant site, and a distance from the defect is from the nearest of that site and its H. r²SCAN and LAK are meta-GGAs, and HSE06 is a screened hybrid. A shift is a core electron's binding energy, as XPS sees it, less its element's mean in the perfect cell. An initial-state shift has no hole, and is that of the depth of r²SCAN's 1s level, for the metals too. A shift with the hole comes from the cost in total energy of taking an electron from one atom's O 1s, In 3d, Ga 2p or Zn 2p shell and out of the cell, while the valence electrons relax, without spin, and the atoms and the other core electrons are held. That cost less the 1s level's depth is set against its mean over eight O, or two atoms of that metal, drawn at random from the perfect cell, and the difference is added to the initial-state shift. A defect's cell is aligned with the perfect one on the levels of the half of the atoms that lie furthest from the defect. The atoms described are any hydroxyl's O, the nearest metal to any H on metal and, where electrons are trapped, the nearby metal or pair of metals whose spheres gain most s electrons in r²SCAN. Beside an H, those must also match the metals that hold the electrons in our DFT code. If that leaves no O or no metal, the most changed one is added, which is that within 4 Å whose 1s level the defect moves most, up or down. In, Ga and Zn count as bonded to O within 2.65, 2.35 and 2.5 Å, and to H within 2.45, 2.2 and 2.25, and H to O within 1.3.", "film's_making": "The film is modelled by 7 cubic, periodic and stoichiometric cells of 168 atoms, with no surface and no hydrogen of their own. A learned potential cooled each from a melt, at 10 K/ps from 1,900 to 700 K, at no pressure. 1 more of this film's cells was dropped for beginning to crystallise. r²SCAN relaxed the cells to zero pressure, though a cube keeps a shear stress of about 1 GPa, and aged them: it put a vacancy (neutral, and +2) or a proton at each O, or a hydride beside each metal atom, relaxed, undid that and relaxed again, and kept any form that was over 0.04 eV lower with no O–O or metal–metal bond. A wider search can still find lower ones. A sputtered or ALD film isn't made so, and its structure may differ.", "known_errors": "An initial-state shift can have the wrong sign beside a defect: in our first 450 or so defects, r²SCAN's hole added 0.4 to 1.0 eV at a hydroxyl, and took 0.3 to 1.0 eV from a metal with trapped electrons, 0.2 ± 0.1 from a hydride's metal and 0.1 ± 0.2 from an O beside a vacancy. Beside a charged defect that was alone, with no free carriers, the shifts would be roughly 0.2 eV higher for each positive charge and lower for each negative one, which can be 100% of them, and that isn't added. The few drawn atoms leave the zero of the shifts with a hole unsure by about 0.04 eV, or 8% of a shift of 0.5 eV. In five defects' cells, a cutoff of 600 eV or four k-points moved r²SCAN's shifts by at most 0.01 eV, or 2% of their mean size. Between gases, such shifts were within about 5% of those of PySCF with all electrons, though each metal had only two or three gases. No larger cell was tried, and no second code has repeated a film.", "lab_check": "Against hydroxyls' measured O 1s shifts in eight crystalline hydroxides and oxyhydroxides, r²SCAN's were 14% (0.16 eV) off on average, mostly too small, which passes our bar of 25%. LAK's and HSE06's were 12% off. In amorphous InGaZnO₄, ZnGa₂O₄ and ZnAl₂O₄, seven separations of O 1s from a metal's line, less the same in that metal's own oxide, were 92% (0.23 eV) off in r²SCAN, which misses that bar, though the sources themselves scatter by 0.1 to 0.3 eV. The shifts of metal–metal bonds in GaSe and InSe had the right sign and were 33% too small, but are too few for a test. No shift at a vacancy or a hydride was checked.", "series": "XPS shifts: added H atoms in amorphous In–Ga–Zn oxide (In:Ga:Zn = 3:1:2)", "cell": {"name": "cell 1, site 154", "atoms_with_no_defect": "In36 Ga12 Zn24 O96", "side_Å": 12.97, "film's_density_g/cm³": 6.19}, "charge": "−1", "hydrogen_is": "a hydroxyl", "atoms_within_4_Å_of_the_defect_or_described_below,_by_their_numbers_in_this_cell,_xyz_in_Å": "H 168: 0.00 0.00 0.00; O 161: -0.87 -0.51 -0.18; O 74: 1.29 0.78 0.05; Zn 52: -0.52 -2.00 -1.38; O 154: 0.94 -0.81 -2.30; Zn 68: -0.40 0.62 -2.52; Ga 41: 2.38 -0.46 -1.00; Zn 49: 0.59 2.54 -0.44; In 32: -2.09 -0.69 1.56; Zn 69: 1.95 1.07 1.90; O 109: -2.17 1.39 -1.83; O 126: 0.29 1.19 2.91; O 134: -1.00 3.13 0.55; O 144: 3.11 -1.10 0.67; Zn 59: -2.70 2.05 -0.07; O 79: 0.28 -2.90 1.84; O 132: -2.58 1.31 1.91; O 128: 0.27 2.49 -2.44; O 76: 0.06 -3.75 -1.02; In 3: -1.11 2.65 2.62; In 18: 2.16 -2.20 2.37; O 162: 3.38 0.91 -1.82; In 21: -3.04 -2.97 0.53", "about_this_form": ["In r²SCAN this form's highest filled level lies over the conduction edge or within 0.3 eV of it, so in a larger cell the band may take its electrons.", "Its H is bonded as at charge +1, and metals nearby trap the two further electrons. Except in Ga-rich films with no In, such forms nearly always lie over their site's form at +1 in HSE06, even with the Fermi level at the conduction edge.", "The film doesn't go back once this defect is undone, so its changes include a lasting rearrangement."], "atoms": [{"line": "O 1s of atom 161", "is": "a hydroxyl's O", "neighbours_(and_how_many_O_each_metal_has)": "Zn at 1.94 Å (4 O), In at 2.13 Å (4 O); H at 1.023 Å", "from_the_defect_Å": 1.02, "in_the_perfect_film": "Zn at 1.99 Å (4 O), Zn at 2.09 Å (4 O), In at 2.09 Å (6 O), In at 2.15 Å (5 O)", "moved_from_there_Å": 1.09, "initial-state_shift_in_r²SCAN_eV": 0.1, "of_which_the_change_from_the_perfect_film_eV": -0.5, "shift_with_the_hole_eV": {"r²SCAN": 0.42, "LAK": 0.48, "HSE06": 0.37}}, {"line": "In 3d of atom 21", "is": "a metal with a share of the trapped electrons", "neighbours": "O at 2.03, 2.17 and 2.17 Å; nearest metal In at 2.67 Å", "from_the_defect_Å": 4.28, "in_the_perfect_film": "O at 2.02, 2.13, 2.14, 2.15 and 2.30 Å; nearest metal In at 2.92 Å", "moved_from_there_Å": 0.4, "s_electrons_gained_in_r²SCAN": 0.18, "initial-state_shift_in_r²SCAN_eV": 0.31, "of_which_the_change_from_the_perfect_film_eV": 0.08, "shift_with_the_hole_eV": {"r²SCAN": -0.33, "LAK": -0.36, "HSE06": -0.39}}, {"line": "In 3d of atom 32", "is": "a metal with a share of the trapped electrons", "neighbours": "O at 2.10, 2.12, 2.13 and 2.42 Å; nearest metal In at 2.67 Å", "from_the_defect_Å": 2.7, "in_the_perfect_film": "O at 2.09, 2.22, 2.23, 2.23, 2.27 and 2.29 Å; nearest metal Zn at 2.97 Å", "moved_from_there_Å": 1.45, "s_electrons_gained_in_r²SCAN": 0.12, "initial-state_shift_in_r²SCAN_eV": 0.43, "of_which_the_change_from_the_perfect_film_eV": -0.07, "shift_with_the_hole_eV": {"r²SCAN": -0.1, "LAK": -0.14, "HSE06": -0.15}}], "other_atoms_within_4_Å": {"columns": "the atom (and its neighbours), its distance from the defect in Å, its initial-state shift in r²SCAN, and the change in that from the perfect film, in eV", "rows": ["O 74 (GaZn2, was InGaZn2) 1.51 -0.37 -0.74", "Zn 52 (4 O) 2.48 0.40 0.14", "O 154 (InGaZn2) 2.61 0.49 -0.28", "Zn 68 (4 O) 2.62 -0.01 -0.03", "Ga 41 (5 O) 2.62 0.01 -0.35", "Zn 49 (4 O) 2.65 -0.10 -0.15", "Zn 69 (4 O) 2.92 0.26 -0.41", "O 109 (InZn3) 3.16 -0.12 -0.38", "O 126 (In2Zn, was In3Zn) 3.16 0.17 -0.65", "O 134 (InZn3, was InZn2) 3.33 0.21 0.55", "O 144 (In3Ga) 3.36 -0.14 0.01", "Zn 59 (5 O, was 4 O) 3.39 0.02 -0.09", "O 79 (In3, was In4) 3.44 -0.23 -0.43", "O 132 (In3Zn) 3.47 0.19 0.05", "O 128 (InGaZn2) 3.50 0.36 -0.12", "O 76 (InZn2) 3.89 -0.61 0.04", "In 3 (4 O) 3.89 0.41 -0.09", "In 18 (6 O) 3.89 0.36 -0.03", "O 162 (InGa2) 3.95 0.18 -0.19"]}, "initial-state_shifts_in_r²SCAN_of_the_cell's_95_O_other_than_a_hydroxyl's": {"mean_change_from_the_perfect_film_of_the_11_within_4_Å_eV": -0.19, "greatest_eV": {"here": 0.76, "at_the_same_sites_in_the_perfect_film": 0.81}, "number_over_+0.8_eV": {"here": 0, "at_the_same_sites_in_the_perfect_film": 1}}, "rough_addition_to_the_shifts_beside_the_defect_if_it_were_alone,_with_no_background_or_free_carriers,_as_a_point_charge_in_the_film's_calculated_static_permittivity_eV": -0.19, "mean_seconds_for_one_hole_on_16_vCPUs,_with_the_last_two_starting_from_r²SCAN's_orbitals": {"the start in PBEsol": 249, "r²SCAN": 440, "LAK": 634, "HSE06": 2839}, "run_times": ["r²SCAN ground state, with core levels and field gradients, in VASP, 2 runs (168 to 169 atoms): 529 to 676 s each on 16 vCPUs (AMD EPYC, Intel Xeon).", "single points with a core hole in r²SCAN, then LAK, then HSE06, in VASP, 3 runs (169 atoms): 3,207 to 4,740 s each on 16 vCPUs (AMD EPYC, Intel Xeon).", "LAK ground state, with core levels and field gradients, in VASP (169 atoms): 1,084 s on 16 vCPUs (AMD EPYC).", "HSE06 ground state, with core levels and field gradients, in VASP (169 atoms): 3,475 s on 16 vCPUs (AMD EPYC)."]}